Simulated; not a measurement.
{"formula": "Y6MgFe2", "space_group": "Immm", "property": "relaxed structure and formation energy", "method": {"name": "r²SCAN", "program": "dft", "known_error": "On magnetic metals in our tests, it missed measured formation enthalpies by 0.08 eV per atom and volumes by 2% on average. Its competing phases and elements may have used any of our builds. Put on one zero, their energies agreed within 0.13 meV per atom in nine of ten, but about one magnetic run in fifty ended in another state."}, "notes": ["A learned potential took the relaxation's first steps, and DFT finished it. No distortion of lower symmetry was looked for, except any that an order of spins or orbitals brings, so the crystal may be unstable against one.", "The hull is built from a list of measured and predicted phases of these elements, in the same method. Most of those were relaxed by a learned potential and then loosely by DFT, which in a few left the potential's cell as it was.", "In our tests the cohesive energies of 22 transition metals missed by 0.4 eV per atom on average, and a compound carries its elements' errors in proportion.", "The states at the Fermi level are averaged over about 0.1 eV.", "A label such as Y1 counts that element's sites, in the structure's order.", "The formation energy is relative to hcp Y (ferromagnetic in r²SCAN, unlike the real metal; the moments lower that metal by about 40 meV per Y atom), hcp Mg and ferromagnetic bcc Fe.", "Our list of phases has no other structure of this formula, so none was compared.", "r²SCAN puts the magnetic metals Cr, Fe and Co too low in energy beside many of their compounds, so one that has been made can seem unstable, most of all where that element is among its competing phases. In our tests, the formation energies of CoSb, Co₂P, Zr₂Co, HfCo₂, FeGe, FeSi and Cr₃Si lay about 0.1 to 0.2 eV per atom above measured ones, but those of Pt's alloys with Cr or Fe (CrPt₃, FePt, FePt₃ and Fe₃Pt) lay about as far below.", "r²SCAN can give a metal moments that are too large, or that the real one lacks, and can choose the wrong order."], "structure": {"cell": {"a": 9.675, "b": 9.701, "c": 10.307}, "sites": [["Y", "8l", 0, 0.2093, 0.2313], ["Y", "8m", 0.2965, 0, 0.3111], ["Y", "8n", 0.287, 0.1864, 0], ["Mg", "2a", 0, 0, 0], ["Mg", "2c", 0.5, 0.5, 0], ["Fe", "4g", 0, 0.3786, 0], ["Fe", "4j", 0.5, 0, 0.1081]], "relaxed_in": "r²SCAN", "before_relaxation": {"source": "a calculated one from the Alexandria database", "space_group": "Immm", "cell": {"a": 9.546, "b": 9.704, "c": 10.153}, "sites": [["Y", "8l", 0, 0.2131, 0.2276], ["Y", "8m", 0.2984, 0, 0.309], ["Y", "8n", 0.2893, 0.1876, 0], ["Mg", "2a", 0, 0, 0], ["Mg", "2c", 0.5, 0.5, 0], ["Fe", "4g", 0, 0.3861, 0], ["Fe", "4j", 0.5, 0, 0.1066]]}}, "values": {"formation_energy_eV_per_atom": 0.028, "energy_above_hull_meV_per_atom": 58, "cohesive_energy_eV_per_atom": 3.95, "band_gap_eV": 0.0, "states_at_fermi_level_per_eV_per_atom": 0.98, "unenhanced_sommerfeld_coefficient_mJ_per_K2_per_mol_of_atoms": 2.32, "density_g_per_cm3": 4.6, "volume_Å3_per_atom": 26.87, "magnetic_order": "ferromagnetic", "kind_of_order_is_decided_in_this_method": true, "net_moment_μB_per_formula_unit": 2.1, "dimensions_of_bonding": 3, "is_polar": false, "nearest_neighbours_Å": {"Fe–Fe": 2.23, "Y–Fe": 2.87, "Y–Mg": 3.13}, "neighbours": {"Y1": "2 Fe at 2.89 and 3.27 Å, 2 Mg at 3.13 and 3.43 Å and 8 Y at 3.47 to 3.67 Å", "Y2": "3 Fe (1 at 2.87 and 2 at 3.01 Å), 1 Mg at 3.47 Å and 8 Y at 3.47 to 3.70 Å", "Y3": "3 Fe (2 at 2.96 and 1 at 3.34 Å), 2 Mg at 3.31 and 3.68 Å and 9 Y at 3.60 to 3.70 Å", "Mg1": "8 Y (4 at 3.13 and 4 at 3.31 Å)", "Mg2": "12 Y (4 at 3.43, 4 at 3.47 and 4 at 3.68 Å) [icosahedron]", "Fe1 and Fe2": "1 Fe at 2.23 to 2.36 Å and 8 Y at 2.87 to 3.34 Å"}, "shortest_distances_of_other_pairs_Å": {"Mg–Fe": 3.67}, "lowest_mixture_of_other_formulas": [{"formula": "Y", "share_of_atoms": 0.498}, {"formula": "Y6Fe23", "space_group": "Fm-3m", "share_of_atoms": 0.28, "formation_energy_eV_per_atom": -0.017, "structure_is_from": "the Materials Project"}, {"formula": "YMg", "space_group": "Pm-3m", "share_of_atoms": 0.222, "formation_energy_eV_per_atom": -0.112, "structure_is_from": "the Materials Project"}], "energy_above_that_mixture_meV_per_atom": 58}, "notes_on_the_results": {"notes": ["The relaxed crystal is itself among the listed phases, one from Alexandria."]}, "run_times": {"relaxation_and_ground_state": ["The learned potential PET-OMat, first guess at the structure, which DFT may not use (18 atoms): 10 s on 4 vCPUs (AMD EPYC).", "r²SCAN single point, 4 runs (18 atoms): from 22 s (3×3×3 k-mesh, spin-polarised) to 7.2 min (192 k-points, spin-polarised) on 4 vCPUs, summing to 9.5 min.", "r²SCAN single point, 29 runs (spin-polarised): from 11 s (18 atoms, 72 k-points, light settings) to 6.6 min (72 atoms, 48 k-points) on 16 vCPUs, summing to 21 min.", "r²SCAN relaxation, 3 runs (spin-polarised): from 49 s (18 atoms, 96 k-points, 6 steps) to 8.8 min (72 atoms, 24 k-points, 6 steps) on 16 vCPUs, summing to 11 min.", "r²SCAN single point with band energies (18 atoms, 192 k-points, bands at 107 k-points, spin-polarised): 4 s on one H100 GPU.", "Together these used 9.2 vCPU-hours and 4 s of an H100."]}}